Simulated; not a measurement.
{"formula": "Na3U2VS6", "space_group": "C2/m", "property": "band gap", "method": {"name": "HSE06, without phonons or spin–orbit coupling", "program": "dft", "known_error": "We have no test on such magnets, and in our tests on four magnetic dioxides of actinides HSE06 missed the measured gap by 0.3 eV on average."}, "notes": ["Whether the gap is direct is judged in the zone of the magnetic cell, which is 4 times as large as the crystal's primitive cell and folds its bands.", "HSE06 can open a false gap in a magnetic chalcogenide, pnictide or intermetallic compound of V, Cr, Fe, Co or Ni that is really a metal, or make a real gap far too wide: in one of our tests three times the measured one.", "Spin–orbit coupling, which is left out, splits a partly filled f shell, and may change this gap markedly.", "The remaining notes are on the crystal's structure and ground state.", "A partly filled 5f shell has several states in r²SCAN, and a calculation can end in one that is up to 0.1 eV per atom above the lowest, with another gap and another ranking of the magnetic orders.", "The ground state's moments on uranium are the spins alone, without the orbital moments that spin–orbit coupling brings. The real moments on uranium, and their order, may be quite different, or they may vanish.", "r²SCAN puts the filled 5f levels of uranium too high and the empty ones too low, so the real gap may be much wider than r²SCAN's.", "r²SCAN can choose the wrong magnetic order, or give one to a crystal that really has none."], "caution": "The crystal's structure or ground state is in some doubt; see the notes after the results.", "values": {"band_gap_eV": 1.06, "gap_type": "indirect", "least_direct_gap_eV": 1.12, "band_gap_with_spin_orbit_eV": null}, "structure": {"cell": {"a": 6.754, "b": 11.805, "c": 7.012, "beta": 108.72}, "sites": [["Na", "2a", 0, 0, 0], ["Na", "4g", 0, 0.3335, 0], ["U", "4h", 0, 0.1663, 0.5], ["V", "2d", 0, 0.5, 0.5], ["S", "4i", 0.259, 0, 0.7249], ["S", "8j", 0.2349, 0.3413, 0.7257]], "relaxed_in": "r²SCAN", "starting_structure": "a calculated one from the Alexandria database"}, "ground_state": {"method": "r²SCAN", "program": "dft", "energy_above_hull_meV_per_atom": 19, "band_gap_eV": 0.47, "band_gap_with_spin_orbit_eV": 0.45, "magnetic_order": "antiferromagnetic"}, "notes_on_the_results": {"notes": ["HSE06 with spin–orbit coupling isn't set up here for magnets. The change that the coupling makes in r²SCAN would leave a gap of 1.04 eV, but what it does to this partly filled shell there needn't hold in HSE06.", "The remaining notes are on the crystal's structure and ground state.", "In its magnetic order, a distortion strains the crystal by up to 0.7% and shifts atoms by up to 0.02 Å, which is averaged out in the structure that is given.", "The ground state's band edges weren't searched for again with spin–orbit coupling, so its gap with that may be too wide."]}, "run_times": {"this_property": ["HSE06 single point with band energies, with its SCF unconverged, 3 runs (48 atoms, 6 k-points, bands at 9 k-points, spin-polarised): 2.7 to 8.3 min each on 32 vCPUs, summing to 17 min.", "PBEsol+U single point, with its SCF unconverged, 2 runs (48 atoms, 4 k-points, spin-polarised): 2.3 to 3.2 min each on 4 vCPUs (AMD EPYC).", "PBEsol+U single point (48 atoms, 4 k-points, spin-polarised): 18 min on 16 vCPUs (Intel Xeon).", "PBEsol+U single point (48 atoms, 4 k-points, spin-polarised): 37 s on 4 vCPUs (AMD EPYC).", "PBEsol+U search for the lowest filling of the orbitals (48 atoms, 4 k-points, spin-polarised, light settings): 21 min on 16 vCPUs (Intel Xeon).", "HSE06 single point with band energies (48 atoms, 6 k-points, bands at 9 k-points, spin-polarised): 7.4 h on 32 vCPUs (AMD EPYC).", "Together these used 255 vCPU-hours."]}}